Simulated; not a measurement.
{"formula": "Sb2Se3", "space_group": "Pnma", "property": "point defect", "of": {"defect": "Mg on Sb's site", "site": ["Sb", "4c", 0.0302, 0.25, 0.1709]}, "method": {"name": "HSE06 supercell at one k-point, with the atoms relaxed from where r²SCAN+rVV10 left them after a search in PBEsol, and corrected for its size, with r²SCAN+rVV10's changes of energy in a larger supercell of 120 atoms", "program": "VASP 6.6.1, with our DFT code for the band gap and the permittivities, and pydefect 0.10.1 for the correction", "known_error": "Only two deep acceptors' levels were checked, which were 0.06 and 0.13 eV deeper than measured; those tests had no larger supercell and no relaxation in the hybrid."}, "notes": ["This Mg has no valence electron left to give once the defect's charge is −1, so at +1 the further holes are on the host's atoms, some of which may have formed a new bond. Only the nearest neighbours are listed, so longer bonds may be left out. An element's sites are numbered in the order in which the structure lists them.", "The remaining notes are on the crystal's structure and ground state.", "Without spin–orbit coupling, a narrow gap in r²SCAN+rVV10 of a compound of Sb, Te, Hg or Tl can be too wide as well as too narrow."], "structure": {"cell": {"a": 12.011, "b": 3.989, "c": 11.603}, "sites": [["Sb", "4c", 0.0302, 0.25, 0.1709], ["Sb", "4c", 0.3552, 0.25, 0.9615], ["Se", "4c", 0.0531, 0.25, 0.6287], ["Se", "4c", 0.2104, 0.25, 0.306], ["Se", "4c", 0.3721, 0.25, 0.5542]], "relaxed_in": "r²SCAN+rVV10", "starting_structure": "a measured one from the Crystallography Open Database"}, "values": {"host_band_gap_eV": 1.45, "stable_charges": [1, -1], "transition_levels": [{"charges": "+1/-1", "above_valence_band_eV": 0.42, "below_conduction_band_eV": 1.03}]}, "ground_state": {"method": "r²SCAN+rVV10", "program": "our DFT code", "energy_above_hull_meV_per_atom": 0, "magnetic_order": "none"}, "notes_on_the_results": {"notes": ["Charges from +1 to −1 were calculated, in a supercell of 60 atoms whose images lie 11.6 Å apart. There, at one mean-value k-point, away from Γ, VASP relaxed 34 defect structures with PBEsol, and then, with r²SCAN+rVV10, the best at each charge that the defect held. A relaxation stops, often at its first step in the second functional, once it is predicted to gain under 4 meV more in the first or 8 meV in the second, and that gain is counted. One that runs out of steps may have up to 50 meV left. The size correction (after Kumagai and Oba) uses a static permittivity of 13 to 111 by axis. Each of two sites of Sb had its own search through the charges. The numbers here are for the site Sb1, on which the defect costs least in r²SCAN+rVV10, to within 0.05 eV, at a charge of +1.", "VASP then relaxed the perfect cell and three of the defect's structures in HSE06, on the same lattice but without dispersion forces. The perfect cell's atoms moved by up to 0.05 Å, which gained 0.25 eV, and the defect's structures were given the same moves beforehand. The valence-band top is the perfect cell's highest level, moved by r²SCAN's step from its k-point to the true top. The gap of 1.45 eV is HSE06's by our DFT code on r²SCAN's structure, plus the 0.04 eV by which relaxing widened it at the cell's k-point. These values leave out spin–orbit coupling, which narrows the ground state's gap by 0.08 eV.", "With r²SCAN+rVV10, VASP also relaxed the states that are stable or nearly so in a larger supercell, of 120 atoms whose images lie 16.7 Å apart, and corrected them likewise. That changed their energies by −0.05 eV at +1, −0.08 eV at 0 and −0.04 eV at −1. HSE06 wasn't run in that cell, and its energies at those charges are given the same changes.", "As the Fermi level rises through the gap, the defect's charge goes from +1 to −1. (+1/−1) lies 0.42 eV above the valence-band top and 1.03 eV below the conduction-band bottom. It takes more than one electron at once (negative U), and there the charge 0 lies 0.31 eV higher.", "Counting from the valence-band top, the study from r²SCAN+rVV10's energies, in HSE06's gap of 1.41 eV on r²SCAN's structure, has (+1/−1) at 0.29 eV.", "At a charge of −1, it has 5 Se at 2.63 to 3.14 Å, where Sb had 4 Se at 2.63 to 3.23 Å, and lies 0.3 Å off the site. At a charge of +1, it has 4 Se at 2.59 to 2.68 Å, where Sb had 3 Se at 2.63 to 2.66 Å (of which 1 Se is now 3.34 Å away), and lies 0.7 Å off the site, and one Se atom has moved 1.0 Å towards the defect's site.", "The defect's own relaxation in HSE06 gained 0.06 eV at +1, 0.02 eV at 0 and 0.02 eV at −1.", "The levels on the other site are only for information, and are from r²SCAN+rVV10's energies in the first supercell, counted from HSE06's valence-band top. On Sb2 it costs 0.09 eV less in mid-gap, and has (+1/−1) at 0.10 eV."]}, "run_times": {"this_property": ["Our DFT code, r²SCAN single point (20 atoms, 20 k-points): 16 s on 4 vCPUs (AMD EPYC).", "Our DFT code, r²SCAN single point (20 atoms, 84 k-points): 13 s on 16 vCPUs (AMD EPYC).", "Our DFT code, r²SCAN single point with band energies, 3 runs (20 atoms, 20 k-points): from 10 s (bands at 41 k-points) to 18 s (bands at 59 k-points) on 16 vCPUs (AMD EPYC), summing to 44 s.", "Our DFT code, r²SCAN single point with band energies (20 atoms, 32 k-points, bands at 4 k-points): 24 s on 4 vCPUs (AMD EPYC).", "Our DFT code, HSE06 single point with band energies (20 atoms, 32 k-points, bands at 4 k-points): 4.3 min on 32 vCPUs (AMD EPYC).", "Our DFT code, r²SCAN DFPT Γ-point phonons, permittivity and Born charges with their ground state (20 atoms, 40 k-points, 240-point k-mesh for the density and further k-points of its own for the field's response): 8.1 min on 16 vCPUs (AMD EPYC).", "Our DFT code, r²SCAN DFPT Γ-point phonons with their ground state (20 atoms, 162 k-points): 3.9 min on 16 vCPUs (AMD EPYC).", "pydefect, finite-size charge corrections, 36 runs: 2 to 4 s each on 4 vCPUs, summing to 95 s.", "Its runs, timed or not, include those on the perfect crystal, and the semilocal search for the defect's structures."]}}